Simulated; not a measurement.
{"formula": "InN", "crystal": "InN", "space_group": "P6_3mc", "property": "how much a point defect lowers the lattice thermal conductivity", "of": {"defect": "F on N's site", "site": "2b (0.3333, 0.6667, 0.3772)", "charge": 2, "unpaired_electrons": 0, "guest's_distance_from_that_site_in_r²SCAN_Å": 0.01, "masses_amu": {"F": 19.0, "N": 14.0}, "1e20_per_cm3_as_percent_of_the_atoms": 0.16}, "series": ["Defects on N's site in InN, at a charge of +2, as scatterers of heat", "F on N's site in InN, at each charge, as a scatterer of heat", "F on N's site in different crystals, at a charge of +2, as a scatterer of heat"], "method": {"programs": "VASP 6.6.1 for the forces, phono3py 4.13 for three-phonon scattering and the Boltzmann equation, FourPhonon 1.3 for four-phonon scattering, and our own scripts for the sum over the three lowest branches, isotope scattering (by Tamura's formula), relaxations, force constants and T-matrix", "steps": ["The defect's spin and starting structure were taken from a separate search of ours in VASP, among several structures. By that search's energies in r²SCAN, set against HSE06's band edges, this is its stable charge for Fermi levels from 0 to 0.66 eV above the valence-band top, in a gap of 0.68 eV.", "It was relaxed in r²SCAN in supercells of 72 and 192 sites, and from r²SCAN's structure in HSE06 and in PBEsol in 72, each at that method's own lattice constants, in a uniform background charge. Since one k-point can distort a defect in the small supercell, r²SCAN relaxed it there with 3 symmetric ones, and the force that one alone then leaves was taken out of the other two methods' relaxations. Its distances and stretching constants are given for the large supercell in r²SCAN, and for the small one in the other two.", "In each of those, force constants were calculated for the guest and its first neighbours, and for any far-moved or spin-bearing atoms and their neighbours, by moves of ±0.02 Å, with symmetry used for equivalent atoms. In r²SCAN's small supercell that was done for the nearest 18 atoms, out to about the second neighbours, and every method takes the outer ones' part from there. HSE06 and PBEsol take the change from the small supercell to the large one from r²SCAN. Further out, to about 10 Å, the change in the force constants comes from the defect's strain and the pure crystal's third-order constants.", "Each phonon's rate of scattering is the T-matrix's, which holds to all orders for one defect in an endless crystal (after Mingo and others, 2010). It's averaged over the defect's orientations, multiplied by the concentration, and added to the phonon's other rates. A rate that is given for a frequency is a weighted mean over the phonons within about 12% of it, each scaled to it as the fourth power (or within about 20% and as the square, for the pure crystal's). So near a sharp resonance it can be far from the rate at that very frequency. Mass and bonds interfere, so their separate parts don't add up to the whole. A resonance here is a frequency at which one scattering channel's phase shift rises through an odd multiple of π/2, where that channel scatters as strongly as it can. It may be sharp or very broad, and is counted only if the shift goes on by at least 0.1π before it falls back. The shifts are found with the crystal's spectrum smoothed over about 0.2% of its highest frequency, so a resonance that needs a sharper feature of that spectrum, such as a flat band's edge, isn't counted. In 200 tests on coarser grids of frequencies and wavevectors, 96% gave the same result within 3%. In the others the lowest resonance moved by up to 60%, or was found on only one grid.", "The pure crystal was relaxed in each method, at 0 K and with no thermal expansion. HSE06's was relaxed in r²SCAN with the hybrid's change in the forces and stress added, as found in a supercell of 72 atoms.", "Its harmonic force constants come from moving each atom by ±0.02 Å, in r²SCAN in a supercell of 192 atoms. HSE06's and PBEsol's are those, plus the method's own difference from r²SCAN in 72 atoms. Each supercell has one k-point, away from Γ, and a cutoff of 420 eV. The dipoles' long-range part has VASP's Born charges in PBEsol, and the electronic permittivity in HSE06 from our DFT code. It's multiplied by 1.08 in HSE06 and 0.89 in PBEsol, as fitted to their distant force constants.", "Its third- and fourth-order constants were fitted to the forces in small, randomly shaken supercells, in r²SCAN and in PBEsol. HSE06 has no fit of its own. It takes r²SCAN's, with the third order multiplied by 1.02, the ratio of the two methods' cubic forces in one shaken supercell.", "The conductivity is the lattice's alone, with three-phonon, four-phonon and natural isotope scattering, and is a mean over directions unless one is named. Relaxation times were summed over a mesh of 10,625 wavevectors, except in the three lowest branches, which our own script summed over 6,000 distinct ones that crowd towards Γ. There the three- and four-phonon rates are interpolated, with the three-phonon ones near Γ calculated on meshes two and four times as fine. For longer waves than were calculated, both are taken to fall as the square of the frequency. What the full solution of the Boltzmann equation adds to the relaxation times' result was taken from a mesh of 2,025 wavevectors, and the tunnelling between branches was added."], "known_error": "This method missed our pass mark against measurements at 300 K. For 11 impurities that give few free carriers, r²SCAN's added thermal resistivity is typically off by a factor of 1.6, either way, where the mark was 1.5. The worst three are off by 2.5 to 3, and the conductivity itself typically by 22%. Of 21 pairs of their samples that differ clearly, 15 are in the right order. A twelfth impurity gave no result. It's much worse for dopants that give free carriers. For five in Si, 3C-SiC and GaN, the measured added resistivity is typically four times r²SCAN's, and can be far more, probably because the carriers' own scattering is left out. So these values aren't those of a crystal with that many free carriers. The change in the force constants is cut off beyond the nearest atoms, in every method alike. Against r²SCAN's own forces for a frozen sound wave, on ten dopants, that put the bonds' part of the scattering off by about 10% in the middle of the acoustic band, and by a typical factor of 1.5 (2.7 at worst) at the lowest frequencies tested, either way. Against published calculations of 12 defects, r²SCAN's added resistivity is within 40% for nine. For three shallow dopants it's about two to four times smaller than theirs, which we haven't explained."}, "results": {"r²SCAN": {"mean_conductivity_at_300_K_without_free_carriers_W_per_m_K": {"pure": 114, "1e17 per cm³": 114, "1e18 per cm³": 111, "1e19 per cm³": 95.3, "1e20 per cm³": 51.3, "1e21 per cm³": 19.4}, "defects_per_cm3_that_lower_it_by": {"a tenth": 5.4e+18, "half": 7.6e+19}, "with_1e20_defects_per_cm3": {"fall_at_300_K_percent": 55, "added_thermal_resistivity_at_300_K_m_K_per_kW": 11, "conductivity_at_300_K_with_part_of_the_scattering_W_per_m_K": {"the change of mass alone": 113, "the change of the bonds alone": 52.6}, "other_conductivities_W_per_m_K": {"across c, at 300 K": {"pure": 111, "with_defects": 50.9}, "along c, at 300 K": {"pure": 120, "with_defects": 52.1}, "at 200 K": {"pure": 196, "with_defects": 71.5}, "at 400 K": {"pure": 78.2, "with_defects": 40.7}, "at 600 K": {"pure": 46.4, "with_defects": 29.0}, "with boundaries that limit free paths to 20 nm, at 300 K": {"pure": 12.7, "with_defects": 9.2}, "with boundaries that limit free paths to 100 nm, at 300 K": {"pure": 35.3, "with_defects": 18.7}, "with boundaries that limit free paths to 1000 nm, at 300 K": {"pure": 80.0, "with_defects": 33.4}}, "below_which_half_of_the_heat_is_carried_by_relaxation_times_at_300_K": {"frequency_THz": {"pure": 2.7}, "free_path_nm": {"pure": 260}}, "mean_scattering_rates_of_phonons_at_300_K_per_ns": {"0.5 THz": {"by_the_defects": 0.015, "by_their_mass_alone": 3.8e-05, "by_their_bonds_alone": 0.015, "in_the_pure_crystal": 1.4}, "1 THz": {"by_the_defects": 0.31, "by_their_mass_alone": 0.00059, "by_their_bonds_alone": 0.31, "in_the_pure_crystal": 3.0}, "1.5 THz": {"by_the_defects": 2.5, "by_their_mass_alone": 0.0029, "by_their_bonds_alone": 2.5, "in_the_pure_crystal": 5.3}, "2 THz": {"by_the_defects": 23, "by_their_mass_alone": 0.0098, "by_their_bonds_alone": 23, "in_the_pure_crystal": 11}, "3 THz": {"by_the_defects": 56, "by_their_mass_alone": 0.063, "by_their_bonds_alone": 56, "in_the_pure_crystal": 38}, "4 THz": {"by_the_defects": 43, "by_their_mass_alone": 0.043, "by_their_bonds_alone": 43, "in_the_pure_crystal": 25}}}, "lowest_resonance": {"frequency_THz": 2.3}, "the_guest's_neighbours": [{"to": "3 In", "distance_Å": 2.41, "stretching_constant_eV_per_Å2": 0.3}, {"to": "1 In", "distance_Å": 2.47, "stretching_constant_eV_per_Å2": -0.1}], "N's_neighbours_in_the_pure_crystal": [{"to": "3 In", "distance_Å": 2.16, "stretching_constant_eV_per_Å2": 7.0}, {"to": "1 In", "distance_Å": 2.17, "stretching_constant_eV_per_Å2": 6.5}], "principal_stiffnesses_against_moving_that_atom_alone_eV_per_Å2": {"F": [2.5, 2.7, 2.7], "N in the pure crystal": [13.3, 14.0, 14.0]}}, "HSE06": {"mean_conductivity_at_300_K_without_free_carriers_W_per_m_K": {"pure": 128, "1e17 per cm³": 127, "1e18 per cm³": 124, "1e19 per cm³": 103, "1e20 per cm³": 53.6, "1e21 per cm³": 21.2}, "defects_per_cm3_that_lower_it_by": {"a tenth": 4.2e+18, "half": 6.2e+19}, "with_1e20_defects_per_cm3": {"fall_at_300_K_percent": 58, "added_thermal_resistivity_at_300_K_m_K_per_kW": 11, "conductivity_at_300_K_with_part_of_the_scattering_W_per_m_K": {"the change of mass alone": 127, "the change of the bonds alone": 54.9}, "other_conductivities_W_per_m_K": {"across c, at 300 K": {"pure": 126, "with_defects": 53.9}, "along c, at 300 K": {"pure": 132, "with_defects": 52.9}, "at 200 K": {"pure": 221, "with_defects": 75.3}, "at 400 K": {"pure": 87.6, "with_defects": 42.5}, "at 600 K": {"pure": 52.0, "with_defects": 30.5}, "with boundaries that limit free paths to 20 nm, at 300 K": {"pure": 13.3, "with_defects": 9.34}, "with boundaries that limit free paths to 100 nm, at 300 K": {"pure": 37.6, "with_defects": 18.5}, "with boundaries that limit free paths to 1000 nm, at 300 K": {"pure": 87.7, "with_defects": 33.0}}, "below_which_half_of_the_heat_is_carried_by_relaxation_times_at_300_K": {"frequency_THz": {"pure": 2.8}, "free_path_nm": {"pure": 280}}, "mean_scattering_rates_of_phonons_at_300_K_per_ns": {"0.5 THz": {"by_the_defects": 0.012, "by_their_mass_alone": 3.3e-05, "by_their_bonds_alone": 0.012, "in_the_pure_crystal": 1.1}, "1 THz": {"by_the_defects": 0.27, "by_their_mass_alone": 0.00052, "by_their_bonds_alone": 0.27, "in_the_pure_crystal": 2.6}, "1.5 THz": {"by_the_defects": 2.6, "by_their_mass_alone": 0.0026, "by_their_bonds_alone": 2.6, "in_the_pure_crystal": 4.8}, "2 THz": {"by_the_defects": 39, "by_their_mass_alone": 0.0083, "by_their_bonds_alone": 38, "in_the_pure_crystal": 9.6}, "3 THz": {"by_the_defects": 61, "by_their_mass_alone": 0.063, "by_their_bonds_alone": 61, "in_the_pure_crystal": 38}, "4 THz": {"by_the_defects": 52, "by_their_mass_alone": 0.044, "by_their_bonds_alone": 50, "in_the_pure_crystal": 25}}}, "lowest_resonance": {"frequency_THz": 2.2}, "the_guest's_neighbours": [{"to": "3 In", "stretching_constant_eV_per_Å2": 0.2}, {"to": "1 In", "distance_Å": 2.5, "stretching_constant_eV_per_Å2": -0.5}], "N's_neighbours_in_the_pure_crystal": [{"to": "4 In", "distance_Å": 2.16, "stretching_constant_eV_per_Å2": 6.9}], "principal_stiffnesses_against_moving_that_atom_alone_eV_per_Å2": {"F": [2.2, 2.6, 2.6], "N in the pure crystal": [13.9, 14.6, 14.6]}}, "PBEsol": {"mean_conductivity_at_300_K_without_free_carriers_W_per_m_K": {"pure": 109, "1e17 per cm³": 108, "1e18 per cm³": 106, "1e19 per cm³": 91.0, "1e20 per cm³": 49.2, "1e21 per cm³": 18.6}, "defects_per_cm3_that_lower_it_by": {"a tenth": 5.4e+18, "half": 7.6e+19}, "with_1e20_defects_per_cm3": {"fall_at_300_K_percent": 55, "added_thermal_resistivity_at_300_K_m_K_per_kW": 11, "conductivity_at_300_K_with_part_of_the_scattering_W_per_m_K": {"the change of mass alone": 108, "the change of the bonds alone": 50.3}, "other_conductivities_W_per_m_K": {"across c, at 300 K": {"pure": 106, "with_defects": 48.7}, "along c, at 300 K": {"pure": 115, "with_defects": 50.0}, "at 200 K": {"pure": 188, "with_defects": 68.8}, "at 400 K": {"pure": 74.4, "with_defects": 38.8}, "at 600 K": {"pure": 43.9, "with_defects": 27.6}, "with boundaries that limit free paths to 20 nm, at 300 K": {"pure": 12.3, "with_defects": 8.9}, "with boundaries that limit free paths to 100 nm, at 300 K": {"pure": 33.9, "with_defects": 18.0}, "with boundaries that limit free paths to 1000 nm, at 300 K": {"pure": 76.4, "with_defects": 32.1}}, "below_which_half_of_the_heat_is_carried_by_relaxation_times_at_300_K": {"frequency_THz": {"pure": 2.6}, "free_path_nm": {"pure": 280}}, "mean_scattering_rates_of_phonons_at_300_K_per_ns": {"0.5 THz": {"by_the_defects": 0.016, "by_their_mass_alone": 4e-05, "by_their_bonds_alone": 0.016, "in_the_pure_crystal": 1.4}, "1 THz": {"by_the_defects": 0.34, "by_their_mass_alone": 0.00063, "by_their_bonds_alone": 0.34, "in_the_pure_crystal": 3.1}, "1.5 THz": {"by_the_defects": 3.0, "by_their_mass_alone": 0.0032, "by_their_bonds_alone": 2.9, "in_the_pure_crystal": 5.5}, "2 THz": {"by_the_defects": 33, "by_their_mass_alone": 0.011, "by_their_bonds_alone": 33, "in_the_pure_crystal": 11}, "3 THz": {"by_the_defects": 54, "by_their_mass_alone": 0.059, "by_their_bonds_alone": 54, "in_the_pure_crystal": 37}, "4 THz": {"by_the_defects": 41, "by_their_mass_alone": 0.039, "by_their_bonds_alone": 40, "in_the_pure_crystal": 23}}}, "lowest_resonance": {"frequency_THz": 2.2}, "the_guest's_neighbours": [{"to": "3 In", "stretching_constant_eV_per_Å2": 0.5}, {"to": "1 In", "distance_Å": 2.45, "stretching_constant_eV_per_Å2": 0.0}], "N's_neighbours_in_the_pure_crystal": [{"to": "4 In", "distance_Å": 2.16, "stretching_constant_eV_per_Å2": 6.8}], "principal_stiffnesses_against_moving_that_atom_alone_eV_per_Å2": {"F": [2.3, 2.5, 2.5], "N in the pure crystal": [12.9, 13.5, 13.5]}}}, "structure": {"host": {"cell_in_Å": {"r²SCAN": {"a": 3.552, "c": 5.729}, "HSE06": {"a": 3.541, "c": 5.712}, "PBEsol": {"a": 3.538, "c": 5.716}}, "sites_in_r²SCAN": [["In", "2b", 0.3333, 0.6667, -0.0022], ["N", "2b", 0.3333, 0.6667, 0.3772]], "starting_structure": "a measured one from the Crystallography Open Database"}, "the_guest's_place_in_r²SCAN_as_fractions_of_the_cell": [0.334, 0.667, 0.378], "nearby_atoms_in_r²SCAN_in_Å_from_the_guest_with_x_along_a_and_y_in_the_plane_of_a_and_b": [["F", 0.0, 0.0, 0.0], ["In", 1.98, -1.14, 0.76], ["In", 0.0, 2.28, 0.76], ["In", -1.98, -1.14, 0.76], ["In", 0.0, 0.0, -2.47], ["N", 1.77, -1.02, 2.86], ["N", 0.0, 2.05, 2.86], ["N", -1.77, -1.02, 2.86], ["N", 1.79, -1.04, -2.86], ["N", 0.0, 2.07, -2.86], ["N", -1.79, -1.04, -2.86], ["N", 3.55, 0.01, -0.02], ["N", 1.79, 3.07, -0.02], ["N", -1.79, 3.07, -0.02], ["N", 1.76, -3.09, -0.02], ["N", -3.56, 0.02, -0.02], ["N", -1.76, -3.09, -0.02], ["In", 0.0, 0.0, 3.57]]}, "notes": {"on all the methods": ["These values are for this defect alone, spread at random, with no clusters or precipitates. The higher concentrations may be far more than the crystal can dissolve.", "A charged defect comes with free carriers or with other defects that balance its charge, and their own scattering is left out, as is any heat that carriers conduct. For a shallow dopant, the free carriers can scatter more than the dopant does.", "The charge's pull on the ions is included only within the supercell. In 16 tests in r²SCAN, carrying it on to 11 Å by Coulomb's law typically raised the added resistivity by about 10% (from −4 to +21%), so it's probably a little low here, unless other charges screen that pull. The rates at the lowest frequencies typically rose by half, and at most nearly threefold, while some others fell. In 56 more tests it moved the lowest resonance by over 10% in about a tenth, and at most by a factor of two.", "Spin–orbit coupling is left out.", "In r²SCAN, the added resistivity at 1e20 per cm³ changes by 2.1% without the finest mesh of wavevectors, by relaxation times, and by 5% if the second neighbours' own force constants come from the strain alone.", "The pure crystal's band gap closes, or nearly so, at Γ in PBEsol. The supercells' k-points avoid Γ, and have a gap.", "The pure crystal's own force constants and scattering rates were calculated once beforehand, in 780 core-hours, which the runs below leave out.", "VASP prints its BRMIX warning once in a charged cell's first, rough run, since that starts from neutral atoms' density. That one is harmless."]}, "run_times": ["r²SCAN relaxation in VASP, 3 runs (72 to 192 atoms): 1,533 to 2,408 s each on 32 vCPUs (AMD EPYC, Intel Xeon).", "r²SCAN relaxation in VASP (72 atoms): 217 s on 16 vCPUs (AMD EPYC).", "r²SCAN force constants in VASP, 3 runs (72 atoms): 687 to 1,953 s each on 16 vCPUs (AMD EPYC, Intel Xeon).", "the change in the force constants, and the supercell's stability, 4 runs: 2 to 3 s each on 4 vCPUs (AMD EPYC, Intel Xeon).", "r²SCAN force constants in VASP, 3 runs (192 atoms): 2,641 to 5,282 s each on 32 vCPUs (AMD EPYC, Intel Xeon).", "the T-matrix, and the Boltzmann equation in phono3py, 3 runs: 159 to 289 s each on 16 vCPUs (AMD EPYC, Intel Xeon).", "the scattering's phase shifts, for any resonances, 3 runs: 73 to 89 s each on 16 vCPUs (AMD EPYC, Intel Xeon).", "HSE06 relaxation in VASP (72 atoms): 1,616 s on 32 vCPUs (Intel Xeon).", "HSE06 force constants in VASP, 3 runs (72 atoms): 1,879 to 2,445 s each on 32 vCPUs (AMD EPYC).", "PBEsol relaxation in VASP (72 atoms): 161 s on 16 vCPUs (Intel Xeon).", "PBEsol force constants in VASP (72 atoms): 1,249 s on 16 vCPUs (AMD EPYC)."]}